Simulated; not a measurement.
{"formula": "Mg2B24C", "space_group": "P-4n2", "property": "elastic stiffness", "method": {"name": "r²SCAN, from the stresses under strains of about 1% with the atoms relaxed, at 0 K", "program": "dft", "known_error": "In our tests of r²SCAN on semiconductors and insulators without moments, the bulk modulus was typically 6% from the measured one (167 crystals), and the shear modulus 4%, mostly too high (57)."}, "notes": ["The constants are the independent ones, in Voigt's notation, with x along a and y in the plane of a and b.", "The first three moduli are a polycrystal's, as Hill's means of Reuss's and Voigt's bounds, and they give the sound speeds and the Debye temperature. The hydrostatic bulk modulus is a single crystal's, in the limit of zero pressure. The minimum conductivity is Cahill's estimate of what vibrations alone would carry in the same solid fully disordered, at high temperature, and isn't the crystal's.", "An elastically stable crystal can still have unstable vibrations.", "The remaining notes are on the crystal's structure and ground state.", "The gap in r²SCAN is typically 20 to 30% too narrow, by our tests."], "values": {"bulk_modulus_GPa": 215, "shear_modulus_GPa": 208, "young_modulus_GPa": 472, "poisson_ratio": 0.13, "elastically_stable": true, "elastic_constants_GPa": {"C11": 523, "C12": 76.6, "C13": 56.9, "C33": 511, "C44": 200, "C66": 186}, "density_g_per_cm3": 2.62, "hydrostatic_bulk_modulus_GPa": 215, "bulk_modulus_bounds_GPa": [215, 215], "shear_modulus_bounds_GPa": [207, 209], "universal_anisotropy_index": 0.03, "bulk_over_shear_modulus": 1.04, "young_moduli_along_x_y_z_GPa": [507, 507, 500], "linear_compressibilities_along_x_y_z_per_TPa": [1.51, 1.51, 1.62], "longitudinal_sound_speed_km_per_s": 13.7, "transverse_sound_speed_km_per_s": 8.91, "mean_sound_speed_km_per_s": 9.78, "debye_temperature_K": 1485, "minimum_lattice_thermal_conductivity_W_per_m_K": 4.6}, "structure": {"cell": {"a": 8.947, "c": 5.077}, "sites": [["Mg", "2a", 0, 0, 0], ["Mg", "2c", 0, 0.5, 0.25], ["B", "8i", 0.0778, 0.2407, 0.9153], ["B", "8i", 0.0797, 0.3252, 0.5985], ["B", "8i", 0.0926, 0.7692, 0.0874], ["B", "8i", 0.0985, 0.6938, 0.4164], ["B", "8i", 0.116, 0.1283, 0.6245], ["B", "8i", 0.2354, 0.2514, 0.4149], ["C", "2b", 0, 0, 0.5]], "relaxed_in": "r²SCAN", "starting_structure": "a calculated one from the Materials Project"}, "ground_state": {"method": "r²SCAN", "program": "dft", "energy_above_hull_meV_per_atom": 0, "magnetic_order": "none"}, "run_times": {"this_property": ["r²SCAN relaxation in a fixed cell for the elastic constants, 5 runs (54 atoms, 54 k-points): from 29 s (2 steps) to 62 s (5 steps) on 16 vCPUs (AMD EPYC), summing to 3.5 min."]}}